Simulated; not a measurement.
{"formula": "Au6Zn6Ga", "space_group": "P6/mmm", "property": "relaxed structure and formation energy", "method": {"name": "r²SCAN", "program": "dft", "known_error": "On alloys and other crystals with few anions or none in our tests, it missed measured formation enthalpies by 0.05 eV per atom and volumes by 1.5% on average. Its competing phases and elements may have used any of our builds. Put on one zero, their energies agreed within 0.13 meV per atom in nine of ten, but about one magnetic run in fifty ended in another state."}, "notes": ["A learned potential took the relaxation's first steps, and DFT finished it. No distortion of lower symmetry was looked for, except any that an order of spins or orbitals brings, so the crystal may be unstable against one.", "The values with spin–orbit coupling rest on a further run, with no atom moved. All the others leave it out.", "The hull is built from a list of measured and predicted phases of these elements, in the same method. Most of those were relaxed by a learned potential and then loosely by DFT, which in a few left the potential's cell as it was.", "In our tests the cohesive energies of 22 transition metals missed by 0.4 eV per atom on average, and a compound carries its elements' errors in proportion.", "The states at the Fermi level are averaged over about 0.1 eV.", "A label such as Au1 counts that element's sites, in the structure's order.", "The formation energy is relative to fcc Au, hcp Zn and α-Ga.", "Our list of phases has no other structure of this formula, so none was compared."], "structure": {"cell": {"a": 5.23, "c": 8.971}, "sites": [["Au", "2c", "1/3", "2/3", 0], ["Au", "2d", "1/3", "2/3", 0.5], ["Au", "2e", 0, 0, 0.3355], ["Zn", "6i", 0.5, 0, 0.2495], ["Ga", "1a", 0, 0, 0]], "relaxed_in": "r²SCAN", "before_relaxation": {"source": "a calculated one from the Alexandria database", "space_group": "P6/mmm", "cell": {"a": 5.224, "c": 9.323}, "sites": [["Au", "2c", "1/3", "2/3", 0], ["Au", "2d", "1/3", "2/3", 0.5], ["Au", "2e", 0, 0, 0.341], ["Zn", "6i", 0.5, 0, 0.2497], ["Ga", "1a", 0, 0, 0]]}}, "values": {"formation_energy_eV_per_atom": -0.134, "energy_above_hull_meV_per_atom": 93, "cohesive_energy_eV_per_atom": 2.61, "band_gap_eV": 0.0, "states_at_fermi_level_per_eV_per_atom": 0.25, "unenhanced_sommerfeld_coefficient_mJ_per_K2_per_mol_of_atoms": 0.59, "density_g_per_cm3": 12.84, "volume_Å3_per_atom": 16.35, "magnetic_order": "none", "formation_energy_with_spin_orbit_eV_per_atom": -0.135, "band_gap_with_spin_orbit_eV": 0.0, "states_at_fermi_level_with_spin_orbit_per_eV_per_atom": 0.26, "dimensions_of_bonding": 3, "is_polar": false, "nearest_neighbours_Å": {"Zn–Zn": 2.62, "Au–Zn": 2.7, "Au–Ga": 3.01}, "neighbours": {"Au1": "6 Zn at 2.70 Å, 3 Au at 3.02 Å and 3 Ga at 3.02 Å", "Au2": "6 Zn at 2.71 Å and 9 Au (3 at 3.02 and 6 at 3.36 Å)", "Au3": "6 Zn at 2.73 Å, 7 Au (1 at 2.95 and 6 at 3.36 Å) and 1 Ga at 3.01 Å", "Zn": "4 Zn at 2.62 Å and 6 Au (2 at 2.70, 2 at 2.71 and 2 at 2.73 Å)", "Ga": "8 Au (2 at 3.01 and 6 at 3.02 Å)"}, "shortest_distances_of_other_pairs_Å": {"Zn–Ga": 3.44}, "lowest_mixture_of_other_formulas": [{"formula": "AuZn", "space_group": "P2_13", "share_of_atoms": 0.808, "formation_energy_eV_per_atom": -0.232, "structure_is_by_analogy": true}, {"formula": "AuGa2", "space_group": "Fm-3m", "share_of_atoms": 0.115, "formation_energy_eV_per_atom": -0.225, "structure_is_from": "the Materials Project"}, {"formula": "AuZn3", "space_group": "Pm-3n", "share_of_atoms": 0.077, "formation_energy_eV_per_atom": -0.18, "structure_is_from": "the Materials Project"}], "energy_above_that_mixture_meV_per_atom": 93}, "notes_on_the_results": {"notes": ["The AuZn in the mixture lies 10 meV per atom below a measured form, which is in space group Pm-3m (COD 1510322).", "No lower state came from starting with parallel spins."]}, "run_times": {"relaxation_and_ground_state": ["The learned potential PET-MAD, first guess at the structure, which DFT may not use (13 atoms): 11 s on 4 vCPUs (AMD EPYC).", "r²SCAN single point, 5 runs (13 atoms): from 17 s (196 k-points, light settings) to 41 s (600 k-points) on 4 vCPUs (Intel Xeon), summing to 2.2 min.", "r²SCAN relaxation, 2 runs (13 atoms, 6 steps): 12 s (245 k-points) and 20 s (600 k-points) on 16 vCPUs (Intel Xeon).", "r²SCAN single point with band energies (13 atoms, 320 k-points, bands at 125 k-points): 18 s on 16 vCPUs (Intel Xeon).", "r²SCAN single point with density of states (13 atoms, 144 k-points, 1,152-point k-mesh for the density of states): 20 s on 16 vCPUs (Intel Xeon).", "r²SCAN+SOC single point with density of states (13 atoms, 144 k-points, 1,152-point k-mesh for the density of states): 47 s on 16 vCPUs (Intel Xeon).", "Together these used 41 vCPU-minutes."]}}